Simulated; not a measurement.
{"formula": "Pt2ZnIn", "space_group": "I4/mmm", "property": "optical response and colour of a metal", "method": {"name": "r²SCAN", "program": "dft", "known_error": "In our tests on 21 metals, its reflectance near 633 nm missed the measured one by 4 percentage points in the median, but by 19 to 28 in copper, TiN and AuAl₂, and in an earlier test by 38 in VN."}, "notes": ["The spectrum is that of independent particles, without local fields or spin–orbit coupling. The free electrons' damping isn't calculated, but taken as 0.1 eV. The transitions between bands are smeared by 0.1 eV, and their lifetimes, which would smooth peaks and dips, are left out.", "A reflectance is a flat surface's at normal incidence, and the colour is that of its mirror reflection in daylight. They and ε are means over polarisations. The film is free-standing and has that mean ε, and the sunlight is AM1.5G. The sphere is far smaller than the wavelength, and a value for a range is a mean over photon energy. The dip is the lowest clear local minimum from 390 to 750 nm, and its place is only rough.", "The lowest plasmon is taken as the first energy at which ε₁ rises through zero with an ε₂ under 2, or under 5 if that zero is sharp. The strongest peak of energy loss can lie far higher. Over 8 eV ε₁ often grazes zero, so the plasmon can be many eV wide, and another zero could have counted. Its energy hasn't been tested against measurement."], "structure": {"cell": {"a": 4.102, "c": 7.548}, "sites": [["Pt", "4d", 0, 0.5, 0.25], ["Zn", "2a", 0, 0, 0], ["In", "2b", 0, 0, 0.5]], "relaxed_in": "r²SCAN", "starting_structure": "a calculated one from the Alexandria database"}, "values": {"unscreened_plasma_energy_of_free_electrons_eV": 7.4, "least_unscreened_plasma_energy_over_polarisations_eV": 6.19, "polarisation_of_plasmon_and_onset": "along c", "lowest_plasmon_eV": 13.92, "interband_onset_eV": null, "reflectance_percent": {"450 nm": 47, "550 nm": 42, "633 nm": 56, "650 nm": 58}, "permittivity_at_633_nm": {"ε1": -3.6, "ε2": 8.9}, "dip_in_reflectance": {"wavelength_nm": 540, "reflectance_percent": 41}, "interband_ε2": {"0.5 eV": 14, "0.75 eV": 12, "1 eV": 13, "1.25 eV": 11, "1.5 eV": 9.8, "2 eV": 8.1, "3 eV": 13, "5 eV": 7.7}, "plasmonic_quality_−ε1/ε2_at_633_nm": 0.4, "colour_CIELAB": {"L*": 74, "a*": 10, "b*": -1, "C*": 10}, "sunlight_absorbed_by_an_opaque_piece_percent": 36, "daylight_through_a_10_nm_film_percent": 41, "width_of_hyperbolic_range_eV": 0.0, "absorption_of_a_small_sphere_in_water_um2_per_um3": {"400 to 700 nm": 19, "700 to 1350 nm": 6.2}, "mean_interband_ε2_from_800_to_2500_nm": 12}, "ground_state": {"method": "r²SCAN", "program": "dft", "energy_above_hull_meV_per_atom": 85, "magnetic_order": "none"}, "notes_on_the_results": {"notes": ["The free electrons' plasma energy is 7.40 eV (6.2 across c and 9.3 along c). The plasmon is given for light polarised along c, where the crystal conducts best. That polarisation's ε₁ first rises through zero at 4.74 eV, but with an ε₂ of 5.3 that is too damped to count as a plasmon. The lowest zero that is sharp, or has little loss, is the plasmon at 13.92 eV.", "Up to 8 eV, the mean ε₂ of the transitions between bands has local peaks of 14 at 2.8 eV and 8.7 at 5.8 eV. For light polarised along c, the ε₂ of the transitions between bands is already over 1 at 0.3 eV, the lowest energy that is looked at, so no onset is given. A clear window, in which it stays under 1 just above the plasmon, is looked for only where the plasmon lies under 5 eV.", "At 633 nm, by axis, ε is 0.63 + 11i across c and −12 + 4.4i along c. Depending on the polarisation, it reflects 43% across c and 83% along c, a contrast of 40 points.", "Between 0.5 and 5 eV, a small sphere of it in water absorbs with its most prominent peak at 2.19 eV, where its cross-section for each volume is 24 μm² per μm³ and ε is −4.5 + 5.3i for the polarisation that absorbs most. By 5 eV that cross-section has risen further, to 50. The sphere's plasmon needs ε₁ near −3.5 and a small ε₂.", "From 1.91 eV to 3.27 eV, ε₁ is negative for one polarisation and positive for another, and that is the widest of several such stretches. But to count as hyperbolic it has to be larger in size than ε₂ in both, and no such range is 0.05 eV wide. Within that stretch it comes nearest at 2.26 eV, where ε is 4.4 + 12i across c and −2.7 + 6.5i along c."]}, "run_times": {"this_property": ["r²SCAN single point with independent-particle optics (4 atoms, 972 k-points, 486-point k-mesh for the optics, 62 bands, k·p interpolation between the k-points): 53 s on 4 vCPUs (Intel Xeon)."]}}